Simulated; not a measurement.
{"formula": "HfTa2Ru3", "space_group": "Cmmm", "property": "relaxed structure and formation energy", "method": {"name": "r²SCAN", "program": "our DFT code", "known_error": "On alloys and other crystals with few anions or none in our tests, it missed measured formation enthalpies by 0.05 eV per atom and volumes by 1.5% on average. Its competing phases and elements may have used any of our builds. Put on one zero, their energies agreed within 0.13 meV per atom in nine of ten, but about one magnetic run in fifty ended in another state."}, "notes": ["The values with spin–orbit coupling rest on a further run, with no atom moved and the spins started along c. All the others leave it out. In our tests on six compounds, our DFT code and VASP differed by 0.01 eV per atom on average in the coupling's effect on the formation energy.", "The hull is built from a list of measured and predicted phases of these elements, in the same method. Most of those were relaxed by a learned potential and then loosely by DFT, which in a few left the potential's cell as it was.", "In our tests the cohesive energies of 22 transition metals missed by 0.4 eV per atom on average, and a compound carries its elements' errors in proportion.", "The states at the Fermi level are averaged over about 0.1 eV.", "A label such as Ru1 counts that element's sites, in the structure's order.", "The formation energy is relative to hcp Hf, bcc Ta and hcp Ru.", "Our list of phases has no other structure of this formula, so none was compared.", "The magnetic orders were compared without spin–orbit coupling, which is strong on Ru, and can change which is lowest."], "caution": "Some of these results are doubtful; see the notes after them.", "values": {"formation_energy_eV_per_atom": -0.503, "energy_above_hull_meV_per_atom": 70, "cohesive_energy_eV_per_atom": 7.36, "band_gap_eV": 0.0, "states_at_fermi_level_per_eV_per_atom": 0.8, "unenhanced_sommerfeld_coefficient_mJ_per_K2_per_mol_of_atoms": 1.88, "density_g_per_cm3": 14.51, "volume_Å3_per_atom": 16.09, "magnetic_order": "ferromagnetic", "kind_of_order_is_decided_in_this_method": true, "net_moment_μB_per_formula_unit": 0.95, "formation_energy_with_spin_orbit_eV_per_atom": -0.515, "band_gap_with_spin_orbit_eV": 0.0, "states_at_fermi_level_with_spin_orbit_per_eV_per_atom": 0.81, "dimensions_of_bonding": 3, "is_polar": false, "nearest_neighbours_Å": {"Ta–Ru": 2.71, "Hf–Ru": 2.76}, "neighbours": {"Hf": "8 Ru (4 at 2.76 and 4 at 2.78 Å), 2 Hf at 3.16 Å and 4 Ta at 3.21 Å", "Ta": "8 Ru (2 at 2.71, 4 at 2.76 and 2 at 2.77 Å), 4 Ta at 3.16 Å and 2 Hf at 3.21 Å", "Ru1": "4 Hf at 2.76 Å, 4 Ta at 2.77 Å and 6 Ru (2 at 3.16 and 4 at 3.22 Å)", "Ru2": "6 Ta (2 at 2.71 and 4 at 2.76 Å), 2 Hf at 2.78 Å and 6 Ru (2 at 3.14, 2 at 3.16 and 2 at 3.22 Å)"}, "lowest_mixture_of_other_formulas": [{"formula": "TaRu", "space_group": "P2/m", "share_of_atoms": 0.667, "formation_energy_eV_per_atom": -0.429, "structure_is_from": "our own calculations"}, {"formula": "HfRu", "space_group": "Pm-3m", "share_of_atoms": 0.333, "formation_energy_eV_per_atom": -0.864, "structure_is_from": "the Materials Project"}], "energy_above_that_mixture_meV_per_atom": 70}, "structure": {"cell": {"a": 4.519, "b": 13.54, "c": 3.156}, "sites": [["Hf", "2a", 0, 0, 0], ["Ta", "4i", 0, 0.3316, 0], ["Ru", "2c", 0.5, 0, 0.5], ["Ru", "4j", 0, 0.1693, 0.5]], "relaxed_in": "r²SCAN", "before_relaxation": {"source": "a calculated one, made by putting other elements into a structure from the Materials Project or the Crystallography Open Database and relaxing it with the learned potential PET-OMat", "space_group": "Pmma", "cell": {"a": 13.691, "b": 3.141, "c": 4.543}, "sites": [["Hf", "2e", 0.25, 0, 0.2135], ["Ta", "4i", 0.0797, 0, 0.7236], ["Ru", "2f", 0.25, 0.5, 0.7121], ["Ru", "4j", 0.0856, 0.5, 0.2213]]}}, "notes_on_the_results": {"notes": ["DFT reaches this structure both by itself and after a learned potential has taken the relaxation's first steps. No distortion of lower symmetry was looked for, except any that an order of spins or orbitals brings, so the crystal may be unstable against one.", "The crystal's relaxation began in space group Pmma with 12 atoms in the primitive cell, and ended within 0.03 Å of the higher symmetry of space group Cmmm.", "DFT often gives a metal weak moments that the real one lacks, so this one's may not be real."]}, "run_times": {"relaxation_and_ground_state": ["The learned potential PET-MAD, first guess at the structure, which DFT may not use (12 atoms): 9 s on 4 vCPUs (Intel Xeon).", "Our DFT code, r²SCAN single point, 10 runs: from 17 s (12 atoms, 168 k-points, light settings) to 77 s (12 atoms, 168 k-points, spin-polarised, light settings) on 4 vCPUs (AMD EPYC), summing to 6.3 min.", "Our DFT code, r²SCAN single point, 8 runs (24 atoms, spin-polarised): from 20 s (100 k-points, light settings) to 76 s (252 k-points) on 16 vCPUs (AMD EPYC), summing to 5.2 min.", "Our DFT code, r²SCAN relaxation, 12 runs: from 11 s (12 atoms, 192 k-points, 4 steps) to 84 s (24 atoms, 252 k-points, spin-polarised, 4 steps) on 16 vCPUs (AMD EPYC), summing to 8.2 min.", "Our DFT code, r²SCAN single point, 6 runs (24 atoms, spin-polarised, light settings): from 56 s (96 k-points) to 2.3 min (100 k-points) on 16 vCPUs (AMD EPYC), summing to 8.0 min.", "Our DFT code, r²SCAN single point with band energies (6 atoms, 936 k-points, bands at 359 k-points, spin-polarised): 24 s on 16 vCPUs (AMD EPYC).", "Our DFT code, r²SCAN single point with density of states (6 atoms, 243 k-points, 1,944-point k-mesh for the density of states, spin-polarised): 11 s on 16 vCPUs (AMD EPYC).", "Our DFT code, r²SCAN+SOC single point with density of states (6 atoms, 243 k-points, 1,944-point k-mesh for the density of states): 34 s on 16 vCPUs (AMD EPYC).", "Together these used 6.4 vCPU-hours."]}}